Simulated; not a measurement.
{"formula": "Ga7AlSb8", "space_group": "F-43m", "property": "point defect", "of": {"defect": "Si on Ga's site", "site": ["Ga", "4a", 0, 0, 0]}, "method": {"name": "DD-RSH-CAM supercell at one k-point, with the atoms relaxed from where r²SCAN+rVV10 left them after a search in PBEsol, and corrected for its size, with r²SCAN+rVV10's changes of energy in a larger supercell of 128 atoms", "program": "VASP 6.6.1, with our DFT code for the band gap and the permittivities, and pydefect 0.10.1 for the correction", "known_error": "Seventeen donors' levels were 0.19 eV from measured ones on average, but the six deeper than 0.1 eV were 0.4 off and the worst 1.7; those tests had no larger supercell and no relaxation in the hybrid."}, "notes": ["Only the nearest neighbours are listed, so longer bonds may be left out. An element's sites are numbered in the order in which the structure lists them.", "A shallow level's depth isn't the hybrid's own, since the model takes its mass and permittivity from the study in r²SCAN.", "The remaining notes are on the crystal's structure and ground state.", "Without spin–orbit coupling, a narrow gap in r²SCAN+rVV10 of a compound of Sb, Te, Hg or Tl can be too wide as well as too narrow.", "With spin–orbit coupling a gap in r²SCAN+rVV10 is usually too narrow, so it needn't be nearer the real one than the gap without."], "caution": "Some of these results are doubtful; see the notes after them.", "structure": {"cell": {"a": 12.222}, "sites": [["Ga", "4a", 0, 0, 0], ["Ga", "24g", 0.0002, 0.25, 0.25], ["Al", "4b", 0.5, 0.5, 0.5], ["Sb", "16e", 0.3746, 0.3746, 0.3746], ["Sb", "16e", 0.875, 0.875, 0.875]], "relaxed_in": "r²SCAN+rVV10", "starting_structure": "an ordered model of a disordered alloy, made by putting other elements into a structure from the Materials Project or the Crystallography Open Database and relaxing it with the learned potential PET-OMat"}, "values": {"host_band_gap_eV": 1.03, "stable_charges": [1, 0], "transition_levels": [{"charges": "+1/0", "above_valence_band_eV": 1.03, "below_conduction_band_eV": 0.0, "kind": "shallow donor"}]}, "ground_state": {"method": "r²SCAN+rVV10", "program": "our DFT code", "energy_above_hull_meV_per_atom": 1, "magnetic_order": "none"}, "notes_on_the_results": {"notes": ["Charges from +1 to −1 were calculated, in a supercell of 64 atoms whose images lie 12.2 Å apart. There, at one mean-value k-point, away from Γ, VASP relaxed 22 defect structures with PBEsol, and then, with r²SCAN+rVV10, the best at each charge that the defect held. A relaxation stops, often at its first step in the second functional, once it is predicted to gain under 4 meV more in the first or 8 meV in the second, and that gain is counted. One that runs out of steps may have up to 50 meV left. The size correction (after Kumagai and Oba) uses a static permittivity of 15.6. Each of two sites of Ga had its own search through the charges. The numbers here are for the site Ga1, on which the defect costs least in r²SCAN+rVV10, to within 0.05 eV, at a charge of +1.", "VASP then relaxed the perfect cell and three of the defect's structures in DD-RSH-CAM, on the same lattice but without dispersion forces. The perfect cell's atoms moved by up to 0.02 Å, which gained 0.01 eV, and the defect's structures were given the same moves beforehand. The valence-band top is the perfect cell's highest level, moved by r²SCAN's step from its k-point to the true top, and the gap of 1.0 eV is DD-RSH-CAM's by our DFT code. These values leave out spin–orbit coupling, which narrows the ground state's gap by 0.21 eV. DD-RSH-CAM's share of exact exchange falls from 100% at short range to 7% at long range, which is the inverse of the crystal's electronic permittivity, and is half way between at 0.4 Å.", "With r²SCAN+rVV10, VASP also relaxed the states that are stable or nearly so in a larger supercell, of 128 atoms whose images lie 17.3 Å apart, and corrected them likewise. That changed their energies by +0.02 eV at +1. DD-RSH-CAM wasn't run in that cell, and its energies at those charges are given the same changes.", "As the Fermi level rises through the gap, the defect's charge goes from +1 to 0. (+1/0) is shallow: no deeper state of its electron was found, and a hydrogen-like model with a calculated band mass of 0.11 free-electron masses binds it by under 0.01 eV. No negative state was found to be stable in the gap (though the crossing (+1/−1) lies only 0.34 eV inside the conduction band).", "Counting from the valence-band top, the study from r²SCAN+rVV10's energies, in HSE06's gap of 0.9 eV, has (+1/0) shallow, under 0.01 eV from the conduction-band bottom by a hydrogen-like model.", "At a charge of +1, it has 4 Sb at 2.59 Å, where Ga had 4 Sb at 2.65 Å.", "At a charge of −1 it can rearrange, but the best such structure that was found misses being stable by 0.68 eV where it comes nearest: it has 3 Sb at 2.61 Å and 3 Ga at 3.15 Å, where Ga had 4 Sb at 2.65 Å (of which 1 Sb is now 4.02 Å away), and lies 1.7 Å off the site.", "In DD-RSH-CAM some of the charge is in a band at a charge of 0, so that state is left out.", "The defect's own relaxation in DD-RSH-CAM gained 0.01 eV at +1 and 0.02 eV at −1.", "At a charge of −1 the extra electrons spread widely from each of the search's usual starting structures that settled in PBEsol, whose conduction band lies too low. So three distorted starting structures were relaxed again at a k-point where that band lies 0.77 eV higher. The lowest structure that kept those electrons localised was relaxed in r²SCAN+rVV10 at the usual k-point, and kept them there too.", "The levels on the other site are only for information, and are from r²SCAN+rVV10's energies in the first supercell, counted from HSE06's valence-band top. On Ga2 it costs 0.01 eV more in mid-gap, and has (+1/0) shallow, under 0.01 eV from the conduction-band bottom by a hydrogen-like model.", "These further numbers aren't settled. A state at a charge of 0 isn't counted, since some of the charge is in a band. If it is counted, then by DD-RSH-CAM's own states, at +1, 0 and −1, (+1/0) lies 0.00 eV below the conduction-band bottom. The energy of so spread an electron depends on the cell. At its one k-point, the perfect crystal's lowest empty level lies 0.37 eV above the conduction-band bottom, and the electron gains up to 0.11 eV by exchange with itself."]}, "run_times": {"this_property": ["Our DFT code, r²SCAN DFPT permittivity and Born charges with their ground state (16 atoms, 5×5×5 k-mesh, further k-points of its own for the field's response): 93 s on 16 vCPUs (AMD EPYC).", "Our DFT code, RPA@r²SCAN dielectric matrix at one q-point with its ground state (16 atoms, 1 k-point, 1,904 empty bands, 150 eV screening cutoff): 34 s on 16 vCPUs (AMD EPYC).", "Our DFT code, DD-RSH-CAM single point (16 atoms, 4×4×4 k-mesh): 86 s on 16 vCPUs (AMD EPYC).", "Our DFT code, DD-RSH-CAM's screened stand-in single point with band energies (16 atoms, 4×4×4 k-mesh, bands at 1 k-point): 2.6 min on 16 vCPUs (Intel Xeon).", "Our DFT code, r²SCAN single point, 2 runs (16 atoms): 11 s (3×3×3 k-mesh) and 19 s (5×5×5 k-mesh) on 4 vCPUs (AMD EPYC).", "Our DFT code, r²SCAN single point with band energies (16 atoms, 4×4×4 k-mesh, bands at 32 k-points): 13 s on 16 vCPUs (AMD EPYC).", "Our DFT code, r²SCAN single point with band energies, 3 runs (16 atoms, 4×4×4 k-mesh): from 15 s (bands at 4 k-points) to 25 s (bands at 11 k-points) on 4 vCPUs (AMD EPYC), summing to 61 s.", "Our DFT code, HSE06 single point with band energies (16 atoms, 4×4×4 k-mesh, bands at 1 k-point): 1.8 min on 16 vCPUs (AMD EPYC).", "Our DFT code, r²SCAN DFPT Γ-point phonons, permittivity and Born charges with their ground state (16 atoms, 5×5×5 k-mesh, further k-points of its own for the field's response): 2.7 min on 16 vCPUs (AMD EPYC).", "pydefect, finite-size charge corrections, 25 runs: 2 to 4 s each on 4 vCPUs, summing to 74 s.", "Its runs, timed or not, include those on the perfect crystal, and the semilocal search for the defect's structures."]}}